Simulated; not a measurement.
{"formula": "YCuGa2", "space_group": "Cmcm", "property": "plasma frequency and Fermi velocity", "method": {"name": "r²SCAN", "program": "The DFT code and BoltzTraP2 26.3.1", "known_error": "In our tests on 28 metals, its plasma frequencies missed the measured ones by 13% in the median and were mostly too high, most of all in the magnets Fe and FeSn, at 1.7 and 2.6 times the measured."}, "notes": ["BoltzTraP2 interpolated the bands from 1623 irreducible k-points. The sums over the Fermi surface are at 300 K, without spin–orbit coupling. The plasma frequency is Drude's, unscreened. All electrons are taken to have one mean free path λ, which isn't calculated. Correlations that make electrons heavier are left out."], "structure": {"cell": {"a": 4.29, "b": 10.048, "c": 6.525}, "sites": [["Y", "4c", 0, 0.088, 0.25], ["Cu", "4c", 0, 0.7963, 0.25], ["Ga", "8f", 0, 0.3731, 0.0538]], "relaxed_in": "r²SCAN", "starting_structure": "a calculated one from the Alexandria database"}, "values": {"plasma_frequency_eV": 4.16, "rms_fermi_velocity_1e5_m_per_s": 5.52, "resistivity_times_mean_free_path_1e-16_ohm_m2": 17.1, "lowest_plasma_frequency_eV": 3.82, "highest_plasma_frequency_eV": 4.59, "resistivity_times_mean_free_path_along_best_axis_1e-16_ohm_m2": 13.7, "resistivity_times_mean_free_path_along_worst_axis_1e-16_ohm_m2": 20.9}, "ground_state": {"method": "r²SCAN", "program": "dft", "energy_above_hull_meV_per_atom": 40, "magnetic_order": "none"}, "notes_on_the_results": {"notes": ["The plasma frequency is 4.59 eV along b, 4.03 along c and 3.82 along a, with a root mean square of 4.16. On their own k-mesh, these sums have 0.38 states per eV and atom at the Fermi level.", "The resistivity times λ is 13.7 × 10⁻¹⁶ Ω m² along b, 18.3 along c and 20.9 along a, with a harmonic mean of 17.1.", "The remaining notes are on the crystal's structure and ground state.", "The crystal lies 40 meV per atom above another structure of this formula, one built by analogy with a form of CeCuGa₂, in space group Cmcm too but with its atoms arranged differently."]}, "run_times": {"this_property": ["r²SCAN single point with band energies (8 atoms, 288 k-points, bands at 108 k-points): 27 s on 4 vCPUs (Intel Xeon).", "r²SCAN single point with band energies, 6 runs (8 atoms, 288 k-points): from 11 s (bands at 320 k-points) to 41 s (bands at 1,623 k-points) on 16 vCPUs, summing to 2.0 min.", "BoltzTraP2, band interpolation and Boltzmann transport, 4 runs (8 atoms, 5 bands): from 5 s (108 irreducible k-points) to 18 s (1,623 irreducible k-points) on 4 vCPUs (AMD EPYC), summing to 41 s.", "Together these used 37 vCPU-minutes."]}}